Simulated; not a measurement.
{"formula": "Tl2CeP2S7", "space_group": "P2_1/c", "property": "band gap and magnetic moments under pressure", "method": {"name": "r²SCAN+rVV10, from cells of slightly less and more volume with the shape and atoms relaxed, at 0 K", "program": "dft", "known_error": "In our tests of r²SCAN on nine mostly stiff crystals without moments, the gap's dE/d ln V was on average 1.0 eV from the measured one and its dE/dP 7 meV per GPa, though a soft crystal's error per GPa can be many times that, and those tests say nothing of a magnet's slopes."}, "notes": ["The slopes leave out spin–orbit coupling, which can change them.", "The remaining notes are on the crystal's structure and ground state.", "r²SCAN leaves the 4f electron of trivalent Ce at the Fermi level, which can make an insulator a metal. A partly filled 4f shell has several states in r²SCAN, and a calculation can end in one that is up to 0.1 eV per atom above the lowest.", "r²SCAN+rVV10 can choose the wrong magnetic order, or give one to a crystal that really has none."], "caution": "Some of these results are doubtful; see the notes after them.", "structure": {"cell": {"a": 9.219, "b": 6.714, "c": 20.46, "beta": 107.95}, "sites": [["Tl", "4e", 0.1782, 0.0152, 0.3145], ["Tl", "4e", 0.2465, 0.5153, 0.4907], ["Ce", "4e", 0.3373, 0.0277, 0.6514], ["P", "4e", 0.034, 0.0074, 0.453], ["P", "4e", 0.4312, 0.5121, 0.334], ["S", "4e", 0.0494, 0.2445, 0.6005], ["S", "4e", 0.0734, 0.7484, 0.0997], ["S", "4e", 0.2178, 0.0003, 0.7661], ["S", "4e", 0.2622, 0.0229, 0.4885], ["S", "4e", 0.4111, 0.0577, 0.2175], ["S", "4e", 0.4486, 0.7458, 0.3994], ["S", "4e", 0.4758, 0.2376, 0.8935]], "relaxed_in": "r²SCAN+rVV10", "starting_structure": "a measured one from the Crystallography Open Database"}, "values": {"gap_slope_with_pressure_meV_per_GPa": null, "gap_slope_with_log_volume_eV": null, "least_direct_gap_slope_with_log_volume_eV": null, "log_moment_slope_with_log_volume": null, "hydrostatic_bulk_modulus_GPa": null}, "ground_state": {"method": "r²SCAN+rVV10", "program": "dft", "energy_above_hull_meV_per_atom": 0, "band_gap_eV": 0.93, "band_gap_with_spin_orbit_eV": 0.88, "magnetic_order": "ferromagnetic", "kind_of_order_is_decided_in_this_method": false}, "notes_on_the_results": {"notes": ["Under pressure the cell's shape doesn't follow smoothly, so the numbers that follow may be far off, and don't count as results. With 2% less and more volume (steps of 0.02 in ln V), and the shape and atoms relaxed, in the same magnetic order, the pressure changes by +0.46 and −0.39 GPa, which is a bulk modulus of 21.3 GPa. Each 1% of volume changes a by 0.79%, b by 0.21% and c by 0.12%, and the angles too. The r²SCAN+rVV10 gap changes by −16 meV when squeezed and by +25 meV when stretched. Those make no single slope. The squeezed side alone gives a dE/d ln V of 0.81 eV and the stretched side 1.27, and neither counts as a result. The least direct gap changes by −16 meV when squeezed and by +13 meV when stretched, so its dE/d ln V is 0.71 eV and its dE/dP is −33.5 meV per GPa. The integral of the spin density's size, which is 0.09 μB per atom, changes by −0.03% when squeezed and by +0.06% when stretched, so d ln m/d ln V is 0.02. The net moment doesn't change.", "Its elastic constants didn't settle whether the structure is mechanically stable, and these results are for it with its symmetry kept.", "The remaining notes are on the crystal's structure and ground state.", "Learned potentials relaxed some other structures of this formula and put them higher, and DFT didn't calculate them, so one may still be lower.", "The magnetic order is undecided, since the runs disagree on how the lowest states rank.", "Beside the open 4f shell of trivalent Ce, the gap in r²SCAN+rVV10 usually opens at the 4f levels, and one of this size was typically a third of HSE06's in our tests."]}, "run_times": {"this_property": ["r²SCAN+rVV10 relaxation in a fixed cell, with its SCF unconverged, 9 runs (48 atoms, 36 k-points, spin-polarised): 7.6 to 15 min each on 16 vCPUs, summing to 94 min.", "r²SCAN+rVV10 relaxation in a fixed cell, 9 runs (48 atoms, 36 k-points, spin-polarised): from 15 min (1 step) to 1.7 h (9 steps) on 32 vCPUs (Intel Xeon), summing to 11 h.", "r²SCAN+rVV10 single point with band energies, with its SCF unconverged, 4 runs (48 atoms, 36 k-points, spin-polarised): from 7.1 min to 13 min (both of those: bands at 32 k-points) on 16 vCPUs (AMD EPYC), summing to 40 min.", "r²SCAN+rVV10 single point with band energies, 3 runs (48 atoms, 36 k-points, spin-polarised): from 7.2 min (bands at 32 k-points) to 23 min (bands at 33 k-points) on 32 vCPUs, summing to 51 min.", "Together these used 417 vCPU-hours."]}}